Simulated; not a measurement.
{"formula": "SrLa3VO8", "space_group": "Cmcm", "property": "electronic permittivity and Born charges", "method": {"name": "HSE06 perturbation theory, with the ions held, on the structure from r²SCAN", "program": "dft", "known_error": "In our tests of HSE06 on 19 crystals without moments, the electronic permittivity was typically 2% from the measured one, and at worst 35% too low."}, "notes": ["The indices and the reflectance, at normal incidence, hold well below the gap and above the vibrations, and the polarisability is by Clausius and Mossotti's relation. A single permittivity is a mean over directions, and the single index and the reflectance follow from the mean electronic permittivity. The principal indices are listed lowest first, and the birefringence is their spread.", "Tensors have x along a and y in the plane of a and b, and a Born tensor is that of the atom at its site's listed position, with a row for each direction of the field. An element's sites are numbered in the structure's order.", "The remaining notes are on the crystal's structure and ground state.", "In our tests on thirteen oxides of pentavalent V, the gap in r²SCAN was from 13% narrower than the measured one to 30% wider, and more often wider."], "caution": "Some of these results are doubtful; see the notes after them.", "structure": {"cell": {"a": 5.924, "b": 18.389, "c": 7.742}, "sites": [["Sr", "4c", 0, 0.218, 0.25], ["La", "4c", 0, 0.0147, 0.25], ["La", "8f", 0, 0.3978, 0.5156], ["V", "4c", 0, 0.8038, 0.25], ["O", "8e", 0.2565, 0, 0], ["O", "8f", 0, 0.2499, 0.5714], ["O", "8g", 0.2446, 0.8557, 0.25], ["O", "8g", 0.25, 0.617, 0.25]], "relaxed_in": "r²SCAN", "starting_structure": "a guess, made by putting other elements into another crystal's structure, and relaxing or resizing it with learned potentials"}, "values": {"electronic_permittivity": 3.68, "refractive_index": 1.92, "principal_refractive_indices": [1.899, 1.901, 1.955], "birefringence": 0.056, "reflectance_below_the_gap": 0.099, "electronic_polarisability_Å3_per_formula_unit": 23.8, "electronic_permittivity_tensor": [[3.82, 0, 0], [0, 3.61, 0], [0, 0, 3.61]], "born_charges_e": [{"site": "Sr", "mean": 2.6, "tensor": [[2.69, 0, 0], [0, 2.61, 0], [0, 0, 2.51]]}, {"site": "La1", "mean": 3.9, "tensor": [[4.35, 0, 0], [0, 3.19, 0], [0, 0, 4.15]]}, {"site": "La2", "mean": 3.99, "tensor": [[4.19, 0, 0], [0, 3.98, 0.25], [0, -0.57, 3.81]]}, {"site": "V", "mean": 3.69, "tensor": [[3.91, 0, 0], [0, 3.69, 0], [0, 0, 3.47]]}, {"site": "O1", "mean": -2.57, "tensor": [[-2.83, 0, 0], [0, -2.53, -0.27], [0, -0.59, -2.34]]}, {"site": "O2", "mean": -1.9, "tensor": [[-0.9, 0, 0], [0, -2.06, 1.05], [0, 1.03, -2.74]]}, {"site": "O3", "mean": -2.17, "tensor": [[-3.07, -1.15, 0], [-1.19, -2.0, 0], [0, 0, -1.44]]}, {"site": "O4", "mean": -2.46, "tensor": [[-2.87, 0.11, 0], [0.1, -2.14, 0], [0, 0, -2.36]]}]}, "ground_state": {"method": "r²SCAN", "program": "dft", "energy_above_hull_meV_per_atom": 0, "magnetic_order": "none"}, "notes_on_the_results": {"notes": ["The structure's stability wasn't tested in HSE06. In r²SCAN a vibration at Γ is imaginary, at 34i cm⁻¹."]}, "run_times": {"this_property": ["HSE06 single point (26 atoms, 15 k-points): 35 s on 16 vCPUs (Intel Xeon).", "HSE06 DFPT permittivity and Born charges with their ground state (26 atoms, 15 k-points, further k-points of its own for the field's response): 48 s on 32 vCPUs (AMD EPYC).", "Together these used 35 vCPU-minutes."]}}